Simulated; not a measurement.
{"formula": "K2SnBr6", "space_group": "Fm-3m", "property": "large polarons", "method": {"name": "r²SCAN+rVV10, by Fröhlich's model and Feynman's solution of it, from the band masses, the Born charges and the vibrations at Γ, with the response to a field in r²SCAN", "program": "dft", "known_error": "In our tests on six simple semiconductors and halides, the electrons' coupling lay within 20% of the value that follows from measurements in five (listed by Devreese, arXiv:cond-mat/0004497) and was half of it in CuCl (whose measured phonon we took from memory), and holes, edges of d or f bands and compounds of Pb, Bi or Po weren't tested."}, "notes": ["Spin–orbit coupling is left out. Where an edge is made of the levels of Sn or Br, other than s levels, it can change that carrier's mass severalfold, and the other values change with the mass.", "Masses are in electron masses, at the polar phonons' energy from each band edge, and α is the Fröhlich coupling. The model leaves out short-range forces, which can trap a carrier whatever its α.", "The remaining notes are on the crystal's structure and ground state.", "A real form can lie above another if it is made at high pressure or temperature. DFT can also misrank two forms, as r²SCAN puts rutile above anatase, and hcp Co above bcc.", "The gap of a halide in r²SCAN+rVV10 is typically 25 to 35% too narrow, by our tests."], "caution": "Some of these results are doubtful; see the notes after them.", "values": {"electron_frohlich_coupling": null, "electron_polaron_binding_meV": null, "electron_polaron_mass_m_e": null, "hole_frohlich_coupling": null, "hole_polaron_binding_meV": null, "hole_polaron_mass_m_e": null, "mean_longitudinal_polar_phonon_meV": null}, "structure": {"cell": {"a": 10.495}, "sites": [["K", "8c", 0.25, 0.25, 0.25], ["Sn", "4a", 0, 0, 0], ["Br", "24e", 0.2484, 0, 0]], "relaxed_in": "r²SCAN+rVV10", "starting_structure": "a calculated one from the Materials Project"}, "ground_state": {"method": "r²SCAN+rVV10", "program": "dft", "energy_above_hull_meV_per_atom": 16, "magnetic_order": "none"}, "notes_on_the_results": {"notes": ["A vibration at Γ is imaginary, at 35i cm⁻¹, so the crystal would distort. That vibration's kinetic energy is 100% Br.", "ε∞ is 3.35. What follows is for the undistorted crystal, and leaves out any vibration that stays imaginary with the long wave's own field. By the others, 1/ε∞ − 1/ε₀, as a mean over directions, is 0.208. The longitudinal polar modes that screen most lie between 10 and 30 meV. One mean stands for them only roughly. Of all this, only ε∞ counts as a value.", "Electrons, at Γ: the conductivity mass is 0.31, and α uses ⟨√m⟩² = 0.31. Summed over the polar modes, α is 3.77, and with a mean phonon of 14 meV the length √(ħ/2mω) is 29.9 Å. The polaron is bound by 54.4 meV, and its mass is 0.73. None of these numbers for the electrons counts as a value, since the crystal would distort.", "Holes, at Γ: the conductivity mass is 1.4, and α uses ⟨√m⟩² = 1.5, over 3 bands. Summed over the polar modes, α is 8.25, and with a mean phonon of 14 meV the length √(ħ/2mω) is 13.7 Å. The polaron is bound by 139 meV, and its mass is 79. The bands' mixing, which is left out, would make the polaron heavier. By direction and band, the masses run from about 0.70 to 14 or more, so one mass stands for them only roughly. The polaron's binding and mass are unsure, since so strongly coupled a carrier may well trap itself and hop, which a large polaron's model doesn't describe. At 0.60 Å⁻¹ from this edge the band is still within 0.03 eV of it, where even the heaviest fitted mass would put it 0.10 eV away. So the band is flatter along that way than the model takes it to be, or has another valley there, and these carriers' values are rough. None of these numbers for the holes counts as a value, since the crystal would distort.", "With so narrow a calculated gap, ε∞ and a light band's mass can be far off, and the polarons' values with them.", "The remaining notes are on the crystal's structure and ground state.", "The crystal lies 16 meV per atom above another structure of this formula, one from the Materials Project in space group P2_1/c."]}, "run_times": {"this_property": ["r²SCAN+rVV10 finite-difference Γ-point phonons with their ground state (9 atoms, 5×5×5 k-mesh): 20 s on 16 vCPUs (AMD EPYC).", "r²SCAN DFPT permittivity and Born charges with their ground state (9 atoms, 5×5×5 k-mesh, further k-points of its own for the field's response): 13 s on 16 vCPUs (Intel Xeon).", "r²SCAN+rVV10 single point with band energies (9 atoms, 3×3×3 k-mesh, bands at 49 k-points): 16 s on 4 vCPUs (Intel Xeon).", "Together these used 9.9 vCPU-minutes."]}}